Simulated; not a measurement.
{"formula": "BF3", "space_group": "P2_1/c", "property": "refractive index and optical absorption", "method": {"name": "r²SCAN+rVV10 by independent particles, moved to HSE06's gap, without excitons, local fields, phonons or spin–orbit coupling", "program": "dft", "known_error": "In our tests on three crystals of molecules or rare-gas atoms the refractive index was 6 to 9% too high, partly because their relaxed cells are denser than the measured ones."}, "notes": ["The onsets rest on HSE06's gap, which is too narrow in such crystals, and leave out excitons, which lower a real edge and so take back much of that error, or reverse it. In our two tests, that gap lay 0.3 and 0.4 eV above the measured edge of absorption.", "The remaining notes are on the crystal's structure and ground state.", "In a crystal of molecules, the gap in r²SCAN+rVV10 was typically 35 to 45% narrower than by G₀W₀ in our tests."], "caution": "The crystal's structure or ground state is in some doubt; see the notes after the results.", "values": {"refractive_index_at_long_wavelengths": 1.32, "electronic_permittivity": 1.74, "refractive_index_at_589_nm": 1.32, "refractive_index_at_589_nm_by_polarisation": {"at 53° from a": 1.31, "along b": 1.32, "at 36° from c": 1.34}, "birefringence_at_long_wavelengths": 0.028, "birefringence_at_589_nm": 0.028, "abbe_number": 140, "onset_of_direct_absorption_at_1_per_μm_eV": 11.86, "onset_above_band_gap_eV": 0.94, "onset_of_direct_absorption_at_10_per_μm_eV": 12.34, "direct_absorption_at_589_nm_per_μm": 0, "efficiency_of_an_ideal_solar_cell_0.5_μm_thick_by_direct_absorption_percent": 0.0}, "structure": {"cell": {"a": 4.441, "b": 13.515, "c": 6.96, "beta": 106.91}, "sites": [["B", "4e", -0.0015, 0.1155, 0.2371], ["B", "4e", 0.3516, 0.6356, 0.7837], ["F", "4e", 0.0575, 0.1178, 0.0621], ["F", "4e", 0.2657, 0.578, 0.2483], ["F", "4e", 0.2074, 0.1516, 0.3971], ["F", "4e", 0.2288, 0.7165, 0.8364], ["F", "4e", 0.2577, 0.549, 0.8315], ["F", "4e", 0.4382, 0.1419, 0.8137]], "relaxed_in": "r²SCAN+rVV10", "starting_structure": "a measured one from the Crystallography Open Database"}, "ground_state": {"method": "r²SCAN+rVV10", "program": "dft", "energy_above_hull_meV_per_atom": 0, "magnetic_order": "none"}, "notes_on_the_results": {"notes": ["Every transition is moved up by 1.58 eV, which makes the least direct gap 11.10 eV, as in HSE06. The band gap in HSE06 is 10.93 eV, and without phonons nothing is absorbed between the two.", "The transition across r²SCAN+rVV10's least direct gap, at Γ, is forbidden or nearly so: its Kane energy 2|p|²/m is under 0.01 eV. The first transition at that point whose mean Kane energy is 1 eV or more lies 0.73 eV higher.", "Direct absorption that is under 1 per μm, but can still matter in a thick piece, begins at the least direct gap of 11.10 eV.", "Some polarisation reaches 1 per μm at 11.82 eV, and at 11.94 eV all of them do, a spread of 0.12 eV. The first polarisation lies nearly perpendicular to the ab plane and the last along a, 86° apart.", "Up to 18 eV, the mean ε₂, smoothed by 0.1 eV, has a peak of 2.7 at 13.7 eV.", "The remaining notes are on the crystal's structure and ground state.", "The crystal's relaxation moved far from the starting structure.", "Its volume ends 16% smaller and its cell's a ends 7% shorter than in the measured structure from which it began. The calculation leaves out thermal and zero-point expansion."]}, "run_times": {"this_property": ["HSE06 single point with band energies (32 atoms, 12 k-points, bands at 5 k-points): 21 s on 16 vCPUs (Intel Xeon 6975P-C).", "r²SCAN+rVV10 single point with independent-particle optics (32 atoms, 48 k-points, 216 bands, k·p interpolation between the k-points): 36 s on 16 vCPUs (AMD EPYC).", "r²SCAN+rVV10 single point with independent-particle optics (32 atoms, 48 k-points, 1 k-point for the optics, 84 empty bands): 17 s on 16 vCPUs (AMD EPYC).", "Together these used 20 vCPU-minutes."]}}